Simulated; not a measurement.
{"formula": "LaTa3O9", "space_group": "Pnma", "property": "point defect", "of": {"defect": "interstitial Ta"}, "method": {"name": "r²SCAN supercell at one k-point, searched from several starting structures in PBEsol, relaxed in VASP, given its energies by single points in our DFT code, corrected for its size, and set against HSE06's band edges", "program": "VASP 6.6.1 for the supercells' structures, with our DFT code for their energies, our DFT code for the band edges and the permittivity, and pydefect 0.10.1 for the correction", "known_error": "This sort of defect wasn't checked systematically, but donors' levels deeper than 0.1 eV were 0.4 eV from measured ones on average, and anion vacancies' 0.6 eV; formation energies were 0.5 eV off for Schottky and Frenkel pairs, nearly all in halides, and a like calculation of neutral oxygen vacancies was 0.8 eV off. All those tests but the oxygen vacancies' had VASP's energies for the supercells, and not our DFT code's. The cells weren't relaxed again in our DFT code, which would usually change the energies only slightly. A capture's relaxation and emission peak are more sensitive to that."}, "notes": ["Charges from +5 to +1 were calculated, in a supercell of 104 atoms whose images lie 10.1 Å apart. There, at one mean-value k-point, away from Γ, VASP relaxed 13 defect structures with PBEsol, and then, with r²SCAN, the best at each charge that the defect held. A relaxation stops, often at its first step in the second functional, once it is predicted to gain under 4 meV more in the first or 8 meV in the second, and that gain is counted. One that runs out of steps may have up to 50 meV left. The size correction (after Kumagai and Oba) uses a static permittivity taken as 30 to over 200 by axis. In our DFT code's perturbation theory with r²SCAN a polar vibration is too near zero in frequency to fix the permittivity, and that vibration is taken as real and very soft.", "Each charge's spin was chosen at a k-point that splits degenerate levels, and in PBEsol unless another came close there, so a higher one may be the true one. Only its likeliest places were calculated, so a lower one may have been missed. Only the nearest neighbours are listed, so longer bonds may be left out. In such a compound of Ta, HSE06's gap may be too wide as well as too narrow, and the levels' depths err with it. The edges' error also passes into the formation energies of charged states, and of those with a shallow or localised carrier.", "The remaining notes are on the crystal's structure and ground state.", "In a wide-gap oxide of Ti, V, Nb, Ta, Mo or W, the gap in r²SCAN is typically 0 to 15% below the measured edge of absorption, by our tests."], "caution": "Some of these results are doubtful; see the notes after them.", "values": {"host_band_gap_eV": 4.29, "stable_charges": [5, 3, 2], "further_charges_may_be_stable": true, "transition_levels": [{"charges": "+5/+3", "above_valence_band_eV": 2.89, "below_conduction_band_eV": 1.41}, {"charges": "+3/+2", "above_valence_band_eV": null, "below_conduction_band_eV": null}], "formation_energy_with_fermi_level_at_valence_band_top_eV": {"+5": -15.13, "+4": -12.15, "+3": -9.35, "+2": null}, "formation_energy_with_fermi_level_in_mid_gap_eV": -4.39, "growth_for_these_energies": {"favours_the_defect": "most", "chemical_potentials_from_elements_at_0_K_eV": {"Ta": 0.0}, "in_equilibrium_with": ["elemental Ta"]}, "opposite_growth": {"chemical_potentials_from_elements_at_0_K_eV": {"Ta": -8.21}, "in_equilibrium_with": ["O₂ gas at 1000 K and 1 bar", "solid LaTaO₄ from the Materials Project"], "adds_to_formation_energy_eV": 8.21}, "capture_of_a_carrier": {"charge_before": 3, "captures": "hole", "zero_phonon_line_eV": 2.8, "relaxation_energy_eV": 0.88, "mean_phonon_energy_meV": 59, "huang_rhys_factor": 14.9, "classical_barrier_to_nonradiative_capture_eV": 1.05, "emission_peak_if_radiative_eV": 1.92, "emission_width_at_300_K_eV": 0.59}}, "structure": {"cell": {"a": 6.589, "b": 7.685, "c": 12.528}, "sites": [["La", "4c", 0.0486, 0.25, 0.5231], ["Ta", "4a", 0, 0, 0], ["Ta", "8d", 0.2188, 0.0022, 0.2836], ["O", "4c", 0.1918, 0.25, 0.3186], ["O", "4c", 0.2938, 0.25, 0.7959], ["O", "4c", 0.4364, 0.25, 0.5204], ["O", "8d", 0.0271, 0.0327, 0.1565], ["O", "8d", 0.0899, 0.017, 0.6657], ["O", "8d", 0.2165, 0.5278, 0.4568]], "relaxed_in": "r²SCAN", "starting_structure": "a measured one from the Crystallography Open Database"}, "ground_state": {"method": "r²SCAN", "program": "our DFT code", "energy_above_hull_meV_per_atom": 0, "magnetic_order": "none"}, "notes_on_the_results": {"notes": ["Aligned by the mean electrostatic potential, HSE06's valence-band top lies 0.69 eV below r²SCAN's, and its conduction-band bottom 0.33 eV above r²SCAN's, whose gap is 3.28 eV with the supercell's settings. These values leave out spin–orbit coupling, which narrows the ground state's gap by 0.03 eV. Unless it is said below, a deep level stays put while those edges move, so its depth changes by that edge's shift.", "The formation energies and levels are from single points in our DFT code with r²SCAN, at the same k-point, on the structures that VASP relaxed: the perfect cell's and the defect's at charges of +5, +4, +3 and +1. The elements' energies are our DFT code's too, as the chemical potentials are. The structures, the spins, the orbitals that decide which states count, the band masses and the relaxation that follows a capture are VASP's. So are r²SCAN's own gap and band edges above, and the energy by which the perfect crystal traps a carrier, which therefore compares only roughly with the energies here.", "The level (+5/+3) takes more than one electron at once, but there the charge +4 lies 0.09 eV higher, so near that a negative U isn't shown. The level (+3/+2) isn't settled: at a charge of +2, its electron might trap itself in so polar a crystal, and no distortion that would trap it was calculated. It isn't known whether the defect can turn negative.", "At a charge of +3, it has 7 O at 2.02 to 2.22 Å. At a charge of +5, it has 7 O at 1.92 to 2.11 Å.", "At a charge of +3 the defect can capture a hole from the valence-band top, which frees 2.80 eV. The atoms then move, by 2.6 amu^½ Å in mass-weighted distance, and give 0.88 eV to phonons, so the emission peaks at 1.92 eV. Of that relaxation, 0.32 eV is the correction for the cell's size, mostly for the ions' polarisation beyond it. The motion and its forces are only those within the cell. By the forces that set off that motion, the phonons' mean energy is 59 meV, and so the Huang–Rhys factor is 15. That makes the band 0.54 eV wide at half its height in the cold, and 0.59 eV at 300 K. The two states' parabolas cross 1.1 eV up, which is the classical barrier to capture without light. Any error in HSE06's gap passes into these energies. This capture is at the level (+4/+3), 2.80 eV above the valence-band top and 1.50 eV below the conduction-band bottom. That isn't among the levels above, since the state at a charge of +4 misses being stable by 0.09 eV where it comes nearest. In that state, with one unpaired electron and 49% of the atoms' spin on one Ta, it has 7 O at 1.99 to 2.14 Å. Stiff modes rule the phonons' mean energy, so the Huang–Rhys factor is a lower bound. This isn't the light of a transition within Ta's own d or f shells, which wasn't calculated. The hole is taken from its band's edge, though by this method it first traps itself in this crystal, by 0.54 eV, which would lower the zero-phonon line by as much. In our tests in GaN, this method's emission peaks were 0.15 to 0.9 eV too low.", "Where Ta has a partly filled d or f shell, its levels are less sure, since r²SCAN misplaces such a shell. At a charge of +5 the correction for the cell's size is 1.4 eV. It takes the charge as a point, and hasn't been tested here at so high a charge, so what rests on that state is less sure than usual.", "These further numbers aren't settled. With a calculated band mass of 1.3 free-electron masses, a hydrogen-like model would bind the electron at a charge of +2 by roughly 0.025 eV.", "Whether a charge more negative than +2 is stable isn't known, since that turns on an energy that this method can't give.", "These numbers aren't settled, and are only for information. With the Fermi level at the valence-band top, the formation energy came out at −5.09 eV or less at a charge of +2, −0.80 eV or less at +1 and 3.49 eV or less at 0. A bound isn't a run's energy, but that of the next charge with a weakly bound carrier added.", "O₂ is taken as no richer than at 1000 K and 1 bar, and all else is at 0 K. With the Fermi level less than 3.12 eV above the valence-band top its energy is below zero, so it would form until it had pushed the Fermi level back.", "Another form of this crystal is 4 meV per atom lower, so this one may be unstable to a distortion that this supercell can't hold."]}, "run_times": {"this_property": ["Our DFT code, r²SCAN single point (52 atoms, 18 k-points): 13 s on 16 vCPUs (AMD EPYC).", "Our DFT code, r²SCAN single point, 5 runs (1 k-point): from 34 s (105 atoms, charged cell) to 4.2 min (105 atoms, spin-polarised, charged cell) on 4 vCPUs (Intel Xeon), summing to 8.3 min.", "Our DFT code, HSE06 single point (52 atoms, 8 k-points): 3.9 min on 16 vCPUs (AMD EPYC).", "Our DFT code, r²SCAN single point with band energies (52 atoms, 32 k-points, bands at 4 k-points): 14 s on 16 vCPUs (AMD EPYC).", "Our DFT code, r²SCAN DFPT Γ-point phonons, permittivity and Born charges with their ground state (52 atoms, 18 k-points, further k-points of its own for the field's response): 5.3 min on 16 vCPUs (AMD EPYC).", "Our DFT code, r²SCAN DFPT Γ-point phonons with their ground state (52 atoms, 72 k-points): 11 min on 16 vCPUs (AMD EPYC).", "pydefect, finite-size charge corrections, 19 runs: 2 to 5 s each on 4 vCPUs (AMD EPYC), summing to 64 s.", "Its runs, timed or not, include those on the perfect crystal, and any on an element, but not those behind its hull of competing phases."]}}